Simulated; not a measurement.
{"formula": "VMnRuSi", "space_group": "F-43m", "property": "plasma frequency and Fermi velocity", "method": {"name": "r²SCAN", "program": "The DFT code and BoltzTraP2 26.3.1", "known_error": "In our tests on 28 metals, its plasma frequencies missed the measured ones by 13% in the median and were mostly too high, most of all in the magnets Fe and FeSn, at 1.7 and 2.6 times the measured."}, "notes": ["BoltzTraP2 interpolated the bands from 897 irreducible k-points. The sums over the Fermi surface are at 300 K, without spin–orbit coupling. The plasma frequency is Drude's, unscreened. All electrons are taken to have one mean free path λ, which isn't calculated. Correlations that make electrons heavier are left out."], "structure": {"cell": {"a": 5.762}, "sites": [["V", "4a", 0, 0, 0], ["Mn", "4c", 0.25, 0.25, 0.25], ["Ru", "4d", 0.75, 0.75, 0.75], ["Si", "4b", 0.5, 0.5, 0.5]], "relaxed_in": "r²SCAN", "starting_structure": "a calculated one from the Open Quantum Materials Database"}, "values": {"plasma_frequency_eV": 1.96, "rms_fermi_velocity_1e5_m_per_s": 3.38, "resistivity_times_mean_free_path_1e-16_ohm_m2": 46.3}, "ground_state": {"method": "r²SCAN", "program": "dft", "energy_above_hull_meV_per_atom": 3, "magnetic_order": "none"}, "notes_on_the_results": {"notes": ["On their own k-mesh, these sums have 0.15 states per eV and atom at the Fermi level."]}, "run_times": {"this_property": ["r²SCAN single point with band energies, 7 runs (4 atoms, 1,024 k-points): from 7 s (bands at 72 k-points) to 21 s (bands at 897 k-points) on 4 vCPUs (AMD EPYC), summing to 87 s.", "BoltzTraP2, band interpolation and Boltzmann transport, 4 runs (4 atoms, 4 bands): from 5 s (72 irreducible k-points) to 17 s (897 irreducible k-points) on 4 vCPUs (AMD EPYC), summing to 34 s.", "Together these used 8.1 vCPU-minutes."]}}